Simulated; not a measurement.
{"formula": "BaSb2Te4", "space_group": "Fdd2", "property": "relaxed structure and formation energy", "method": {"name": "r²SCAN+rVV10", "program": "dft"}, "notes": ["A learned potential took the relaxation's first steps, and DFT finished it. No distortion of lower symmetry was looked for, except any that an order of spins or orbitals brings, so the crystal may be unstable against one.", "The values with spin–orbit coupling rest on a further run, with no atom moved. All the others leave it out.", "The hull is built from a list of measured and predicted phases of these elements, in the same method. Most of those were relaxed by a learned potential and then loosely by DFT, which in a few left the potential's cell as it was.", "A label such as Te1 counts that element's sites, in the structure's order.", "The formation energy is relative to bcc Ba, rhombohedral Sb and trigonal Te.", "Our list of phases has no other structure of this formula, so none was compared.", "Without spin–orbit coupling, a narrow gap in r²SCAN+rVV10 of a compound of Sb, Te, Hg or Tl can be too wide as well as too narrow.", "With spin–orbit coupling a gap in r²SCAN+rVV10 is usually too narrow, so it needn't be nearer the real one than the gap without."], "values": {"formation_energy_eV_per_atom": -0.607, "energy_above_hull_meV_per_atom": 93, "cohesive_energy_eV_per_atom": 3.15, "band_gap_eV": 1.09, "gap_is_direct": false, "least_direct_gap_eV": 1.24, "density_g_per_cm3": 5.81, "volume_Å3_per_atom": 36.42, "magnetic_order": "none", "formation_energy_with_spin_orbit_eV_per_atom": -0.6, "band_gap_with_spin_orbit_eV": 0.93, "least_direct_gap_with_spin_orbit_eV": 1.04, "dimensions_of_bonding": 3, "is_polar": true, "nearest_neighbours_Å": {"Sb–Te": 2.86, "Ba–Te": 3.43}, "neighbours": {"Ba": "8 Te at 3.43 to 3.69 Å", "Sb": "5 Te at 2.86 to 3.39 Å [1 more Te at 4.04 Å]", "Te1": "2 Sb at 2.86 and 3.21 Å and 2 Ba at 3.47 and 3.58 Å", "Te2": "3 Sb (1 at 2.86, 1 at 3.02 and 1 at 3.39 Å, the nearest two 96° apart) and 2 Ba at 3.43 and 3.69 Å"}, "lowest_mixture_of_other_formulas": [{"formula": "BaSbTe3", "space_group": "P2_12_12_1", "share_of_atoms": 0.714, "formation_energy_eV_per_atom": -0.937, "structure_is_from": "the Materials Project"}, {"formula": "Sb8Te9", "space_group": "R-3m", "share_of_atoms": 0.27, "formation_energy_eV_per_atom": -0.115}, {"formula": "Sb", "share_of_atoms": 0.016}], "energy_above_that_mixture_meV_per_atom": 93}, "structure": {"cell": {"a": 15.112, "b": 13.908, "c": 9.704}, "sites": [["Ba", "8a", 0, 0, 0], ["Sb", "16b", 0.088, 0.1237, 0.5917], ["Te", "16b", 0.0489, 0.1354, 0.3038], ["Te", "16b", 0.0998, 0.426, 0.169]], "relaxed_in": "r²SCAN+rVV10", "before_relaxation": {"source": "a calculated one from the Alexandria database", "space_group": "Fdd2", "cell": {"a": 14.553, "b": 15.397, "c": 9.801}, "sites": [["Ba", "8a", 0, 0, 0], ["Sb", "16b", 0.0995, 0.1099, 0.6017], ["Te", "16b", 0.0593, 0.12, 0.3113], ["Te", "16b", 0.108, 0.4298, 0.1759]]}}, "notes_on_the_results": {"notes": ["Through its 8 Te, Ba shares faces with 2 Sb, edges with 4 Ba and 2 Sb, and corners with 10 Sb. Through its 5 Te, Sb shares a face with 1 Ba, edges with 1 Ba and 3 Sb, and corners with 5 Ba and 2 Sb (Sb–Te–Sb 89°).", "No moments survive from a start with parallel spins.", "The band gap is indirect, from a point near k = (0, 0, 0.44) to a point near k = (0.4, 0.28, 0.01). The least direct gap lies at a point near k = (0.31, 0.19, 0.02). Here k is in the reciprocal axes of the conventional cell."], "on_the_method": {"known_error": "On compounds with a large volume per atom in our tests, it missed measured formation enthalpies by 0.06 eV per atom and volumes by 1.7% on average. Its competing phases and elements may have used any of our builds. Put on one zero, their energies agreed within 0.13 meV per atom in nine of ten, but about one magnetic run in fifty ended in another state."}}, "run_times": {"relaxation_and_ground_state": ["The learned potential PET-MAD, first guess at the structure, which DFT may not use (14 atoms): 14 s on 4 vCPUs (Intel Xeon).", "r²SCAN+rVV10 single point, 2 runs (14 atoms): 8 s (16 k-points) and 44 s (3×3×3 k-mesh, spin-polarised) on 4 vCPUs.", "r²SCAN+rVV10 relaxation, 2 runs (14 atoms): 15 s (72 k-points, 2 steps) and 23 s (3×3×3 k-mesh, 12 steps) on 16 vCPUs (AMD EPYC).", "r²SCAN+rVV10 single point with band energies, 4 runs (14 atoms, 3×3×3 k-mesh): from 11 s (bands at 34 k-points) to 21 s (bands at 54 k-points) on 16 vCPUs, summing to 65 s.", "r²SCAN+rVV10+SOC single point with band energies, 2 runs (14 atoms, 16 k-points): 28 s (bands at 10 k-points) and 40 s (with a search for the band edges over many further k-points) on 16 vCPUs (Intel Xeon).", "Together these used 50 vCPU-minutes."]}}